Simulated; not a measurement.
{"formula": "C12H9Cl2N5OZn2", "space_group": "C2/c", "property": "Bader charges", "method": {"name": "r²SCAN+rVV10, with Bader's analysis of the density", "program": "our DFT code", "known_error": "In our tests on over 100 crystals, our DFT code's and VASP's mean charges of an element differed by 0.01 e in the median, and by about 0.3 e at most, in perchlorates, where our DFT code's match a calculation with all the electrons."}, "notes": ["Sites are numbered by element in the order of the structure's list, and are given only where an element's atoms differ by 0.05 e or more.", "A Bader charge is not an oxidation state: in a salt it's usually smaller, and in an alloy it also counts how the atoms share the space.", "Our own script averages the atoms' charges, and gives any maximum of the density on a bond between two like atoms of a non-metal or metalloid to those atoms.", "The remaining notes are on the crystal's structure and ground state.", "The gap in r²SCAN+rVV10 is typically 20 to 30% too narrow, by our tests."], "structure": {"cell": {"a": 12.065, "b": 7.774, "c": 15.527, "beta": 104.2}, "sites": [["Zn", "8f", 0.0526, 0.1615, 0.1641], ["C", "8f", 0.0128, 0.2067, 0.5304], ["C", "8f", 0.0259, 0.2328, 0.6903], ["C", "8f", 0.0621, 0.2845, 0.6112], ["C", "8f", 0.1246, 0.3645, 0.4581], ["C", "8f", 0.1443, 0.4118, 0.6134], ["C", "8f", 0.1756, 0.4515, 0.5356], ["O", "4e", 0, 0.2948, 0.25], ["N", "4e", 0, 0.6597, 0.25], ["N", "8f", 0.016, 0.0677, 0.711], ["N", "8f", 0.0436, 0.245, 0.4556], ["H", "4e", 0, 0.421, 0.25], ["H", "8f", 0.0567, 0.1156, 0.9756], ["H", "8f", 0.1466, 0.3923, 0.3959], ["H", "8f", 0.1832, 0.4766, 0.6754], ["H", "8f", 0.2376, 0.4486, 0.0341], ["Cl", "8f", 0.2288, 0.1545, 0.1461]], "relaxed_in": "r²SCAN+rVV10", "starting_structure": "a measured one from the Crystallography Open Database"}, "values": {"mean_charges_e": {"Zn": 1.25, "C": 0.36, "O": -1.3, "N": -1.13, "H": 0.17, "Cl": -0.68}, "charges_of_unlike_sites_e": {"C1": 0.54, "C2": 1.1, "C3": 0.03, "C4": 0.51, "C5": -0.02, "C6": 0.0, "N1": -1.25, "N2": -0.83, "N3": -1.37, "H1": 0.63, "H2": 0.09, "H3": 0.13, "H4": 0.13, "H5": 0.1}, "mean_basin_volumes_Å3": {"Zn": 11.9, "C": 9.7, "O": 18.1, "N": 13.7, "H": 5.7, "Cl": 34.5}}, "ground_state": {"method": "r²SCAN+rVV10", "program": "our DFT code", "energy_above_hull_meV_per_atom": 196, "magnetic_order": "none"}, "run_times": {"this_property": ["Our DFT code, r²SCAN+rVV10 single point with Bader charges (62 atoms, 60 k-points): 39 s on 16 vCPUs (AMD EPYC)."]}}